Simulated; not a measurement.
{"formula": "Y2AtCl2", "space_group": "C2/m", "property": "spin–orbit splittings at the band edges", "method": {"name": "r²SCAN with spin–orbit coupling", "program": "dft", "known_error": "In our tests on 11 semiconductors with no atom heavier than tellurium, r²SCAN's split-off energies were typically 5% under the measured ones (in Carrier and Wei, arXiv:cond-mat/0403409), while its gaps are usually too narrow, and its spin splittings have had only one test against measurement (Sakano et al., arXiv:1205.3005)."}, "notes": ["The bands, and so the gap, were made self-consistent with spin–orbit coupling, with no atom moved.", "The crystal has an inversion, which with time reversal keeps every level twofold, so no band's spins are split.", "Coordinates of k are in the reciprocal axes of the conventional cell.", "The remaining notes are on the crystal's structure and ground state.", "Nearly all the compounds of At from which the hull is built are copies of like elements' compounds, so a missing competing phase is likelier than usual.", "Spin–orbit coupling, left out unless a result names it, is strong in At. In our r²SCAN tests it raised four astatides' formation energies by 0.2 eV per At atom, lowered KAtF₄'s by as much, and narrowed the astatides' gaps by up to 0.9 eV."], "caution": "The crystal's structure or ground state is in some doubt; see the notes after the results.", "values": {"r²SCAN_gap_without_the_coupling_eV": 0.84, "r²SCAN_gap_with_the_coupling_eV": 0.82, "valence_top_at": "zone-boundary point k = (1, 0, 0)", "conduction_bottom_at": "near k = (0.99, 0.42, 0)", "valence_spin_splitting_meV": 0, "valence_spin_splitting_coefficient_α_eV_Å": 0, "conduction_spin_splitting_meV": 0, "conduction_spin_splitting_coefficient_α_eV_Å": 0}, "structure": {"cell": {"a": 15.249, "b": 3.968, "c": 10.769, "beta": 116.59}, "sites": [["Y", "4i", 0.0917, 0, 0.4567], ["Y", "4i", 0.3718, 0, 0.2291], ["At", "4i", 0.1376, 0, 0.0158], ["Cl", "4i", 0.2747, 0, 0.3907], ["Cl", "4i", 0.4406, 0, 0.7345]], "relaxed_in": "r²SCAN+rVV10", "starting_structure": "a guess, made by putting other elements into another crystal's structure, with its cell estimated from like compounds, by learned potentials and a fit to DFT's volumes"}, "ground_state": {"method": "r²SCAN+rVV10", "program": "dft", "energy_above_hull_meV_per_atom": 4, "magnetic_order": "none"}, "notes_on_the_results": {"notes": ["Without the coupling, neither edge is a threefold level that lies clear of the other bands, so no split-off energy is given.", "The remaining notes are on the crystal's structure and ground state.", "At its size, the gap in r²SCAN+rVV10 is typically 20 to 40% too narrow, by our tests, and can be under half the real one."]}, "run_times": {"this_property": ["r²SCAN single point, 2 runs (10 atoms): 9 s (36 k-points) and 22 s (144 k-points) on 4 vCPUs (AMD EPYC).", "r²SCAN single point with band energies (10 atoms, 96 k-points, bands at 132 k-points): 11 s on 16 vCPUs (Intel Xeon).", "r²SCAN single point with band energies, 2 runs (10 atoms, 96 k-points): 20 s (bands at 15 k-points) and 21 s (bands at 23 k-points) on 4 vCPUs (AMD EPYC).", "r²SCAN+SOC single point with band energies (10 atoms, 54 k-points, with a search for the band edges over many further k-points): 6.7 min on 16 vCPUs (Intel Xeon).", "Together these used 1.9 vCPU-hours."]}}